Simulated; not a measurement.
{"formula": "BiI2Cl", "space_group": "C2/m", "property": "effective masses", "method": {"name": "r²SCAN+rVV10 without spin–orbit coupling or phonons, as the bare bands' conductivity masses, averaged over each edge's carriers at 300 K", "program": "The DFT code and BoltzTraP2 26.3.1", "known_error": "Without spin–orbit coupling, masses in compounds of Tl, Pb, Bi, Po or At can be far off, and in our tests on two lead chalcogenides were about four times the measured ones or more."}, "notes": ["The layers lie in the ab plane.", "A carrier's mass is the harmonic mean over directions.", "The distance to the next band is the least at one k-point, among the states within 0.1 eV of the edge.", "Spin–orbit coupling on its heavy atoms can change the masses markedly.", "Coordinates of k are in the reciprocal axes of the conventional cell.", "The remaining notes are on the crystal's structure and ground state.", "Without spin–orbit coupling, the gap in r²SCAN+rVV10 of a compound of Pb, Bi or Po can be far wider than the real one, as it is in PbTe and Bi₂Te₃.", "With spin–orbit coupling a gap in r²SCAN+rVV10 is usually too narrow, so it needn't be nearer the real one than the gap without."], "values": {"electron_mass_mₑ": 0.64, "electron_masses_by_direction_mₑ": {"along b": 0.29, "at 6° from [101]": 1.2, "at 7° from [10−1]": 3.1}, "electron_mass_within_layers_mₑ": 0.49, "electron_density_of_states_mass_mₑ": 0.92, "effective_density_of_conduction_states_at_300_K_per_cm3": 2.2e+19, "conduction_bottom_at": "zone-boundary point k = (0, 0, 0.5)", "distance_to_the_next_conduction_band_eV": 0.21, "hole_mass_mₑ": 0.88, "hole_masses_by_direction_mₑ": {"at 14° from [10−1]": 0.5, "at 12° from [101]": 1.3, "along b": 1.6}, "hole_mass_within_layers_mₑ": 1.0, "hole_density_of_states_mass_mₑ": 1.5, "effective_density_of_valence_states_at_300_K_per_cm3": 4.7e+19, "valence_top_at": "near k = (0.23, 0.01, 0.15)", "distance_to_the_next_valence_band_eV": 0.3}, "structure": {"cell": {"a": 7.493, "b": 12.503, "c": 7.265, "beta": 109}, "sites": [["Bi", "4g", 0, 0.1635, 0], ["I", "8j", 0.2528, 0.1648, 0.7389], ["Cl", "4i", 0.2066, 0, 0.2276]], "relaxed_in": "r²SCAN+rVV10", "starting_structure": "a calculated one from the Open Quantum Materials Database"}, "ground_state": {"method": "r²SCAN+rVV10", "program": "dft", "energy_above_hull_meV_per_atom": 26, "magnetic_order": "none"}, "run_times": {"this_property": ["r²SCAN+rVV10 single point with band energies, 6 runs (8 atoms, 30 k-points): from 6 s (bands at 55 k-points) to 21 s (bands at 142 k-points) on 16 vCPUs, summing to 79 s.", "r²SCAN+rVV10 single point with band energies (8 atoms, 30 k-points, bands at 1 k-point): 7 s on 4 vCPUs (Intel Xeon).", "BoltzTraP2, band interpolation and Boltzmann transport (8 atoms, 5 bands, 698 irreducible k-points): 33 s on 4 vCPUs (AMD EPYC).", "Together these used 24 vCPU-minutes."]}}